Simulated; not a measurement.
{"formula": "Sr2NiCuAl4", "space_group": "Amm2", "property": "electric field gradients and quadrupole couplings", "method": {"name": "r²SCAN", "program": "our DFT code", "known_error": "In our tests on 74 crystals, 83 quadrupole couplings of various elements lay typically 10% from the measured ones, and within 25% four times in five, though small ones can be far off."}, "notes": ["The gradients are for atoms at rest. Vzz is the tensor's principal value of largest size. A coupling is the size of eQVzz/h, for the isotope's tabulated quadrupole moment Q (Stone, IAEA, INDC(NDS)-0833, 2021). A site's number counts its element's sites in the structure's order.", "The gradient at Ni is less sure than the known error says. In our repeats of gradients over 0.3 × 10²¹ V/m² that passed our other checks, our DFT code's and VASP's sizes differed by over a quarter at 17 of 48 sites of Ni and 12 of 44 of Ir, against 4% of all others."], "caution": "Some of these results are doubtful; see the notes after them.", "structure": {"cell": {"a": 7.19, "b": 4.118, "c": 11.485}, "sites": [["Sr", "2a", 0, 0, 0], ["Sr", "2b", 0.5, 0, 0.0878], ["Ni", "2a", 0, 0, 0.2673], ["Cu", "2b", 0.5, 0, 0.8154], ["Al", "4c", 0.182, 0, 0.7274], ["Al", "4c", 0.308, 0, 0.3594]], "relaxed_in": "r²SCAN", "starting_structure": "a calculated one from the Open Quantum Materials Database"}, "values": {"sites": {"Sr1": {"Vzz_1e21_V_per_m2": -6.99, "asymmetry": 0.99, "isotope": "87Sr", "quadrupole_coupling_size_MHz": 51.5, "highest_NQR_line_MHz": 7.86}, "Sr2": {"Vzz_1e21_V_per_m2": 6.23, "asymmetry": 0.84, "isotope": "87Sr", "quadrupole_coupling_size_MHz": 45.9, "highest_NQR_line_MHz": 7.2}, "Ni": {"Vzz_1e21_V_per_m2": -2.14, "asymmetry": 0.58, "isotope": "61Ni", "quadrupole_coupling_size_MHz": 8.38, "highest_NQR_line_MHz": 4.42}, "Cu": {"Vzz_1e21_V_per_m2": 1.94, "asymmetry": 0.82, "Vzz_axis": "along c", "isotope": "63Cu", "quadrupole_coupling_size_MHz": 10.3, "highest_NQR_line_MHz": 5.71}, "Al1": {"Vzz_1e21_V_per_m2": 2.77, "asymmetry": 0.19, "isotope": "27Al", "quadrupole_coupling_size_MHz": 9.83, "highest_NQR_line_MHz": 2.93}, "Al2": {"Vzz_1e21_V_per_m2": 2.11, "asymmetry": 0.35, "isotope": "27Al", "quadrupole_coupling_size_MHz": 7.46, "highest_NQR_line_MHz": 2.19}}}, "ground_state": {"method": "r²SCAN", "program": "our DFT code", "energy_above_hull_meV_per_atom": 10, "magnetic_order": "none"}, "notes_on_the_results": {"notes": ["By Löwdin's projections, Cu's d orbitals hold 9.70 electrons, and dxy + dx²−y² − (dxz + dyz)/2 − dz² is −0.05, with z along the axis of Vzz. These counts move charge from anions to cations, so they compare only between sites with like neighbours, and to about 0.03 electron. A positive imbalance makes Vzz more positive, but uneven p orbitals, which aren't counted, often outweigh it.", "At Sr1, Sr2, Ni, Al1 and Al2, a coarser mesh of k-points may change the gradient by up to a quarter, or by 0.04 × 10²¹ V/m² where it is small.", "Where the asymmetry is near 1, Vzz's sign and axis say little."]}, "run_times": {"this_property": ["Our DFT code, r²SCAN single point with electric field gradients, 2 runs (8 atoms): 22 s (1,080 k-points) and 31 s (2,400 k-points) on 16 vCPUs (AMD EPYC).", "Our DFT code, r²SCAN single point (8 atoms, 540 k-points): 44 s on 4 vCPUs (AMD EPYC).", "Together these used 17 vCPU-minutes."]}}